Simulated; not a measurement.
{"formula": "NaH6TeO6F", "space_group": "R3", "property": "piezoelectric response", "method": {"name": "r²SCAN+rVV10, from the Berry phases and stresses of strained cells, the Born charges and the vibrations at Γ, at 0 K, with the response to a field in r²SCAN", "program": "dft", "known_error": "In our tests of r²SCAN on three crystals like wurtzite, d₃₃ was 2 to 20% from the measured one, and a soft crystal's coefficients, or those whose electrons' and atoms' parts largely cancel, can be much further off."}, "notes": ["The H nuclei's zero-point motion is left out, and can change the response greatly where a hydrogen bond is short or a group of atoms turns easily.", "The coefficients are the independent ones of one domain, in Voigt's notation, with x along a and y in the plane of a and b. e is for a held strain, and d for a free crystal. Both change sign in the inverted crystal.", "The values leave out spin–orbit coupling.", "The remaining notes are on the crystal's structure and ground state.", "The gap in r²SCAN+rVV10 is typically 20 to 30% too narrow, by our tests."], "caution": "Some of these results are doubtful; see the notes after them.", "values": {"largest_longitudinal_e_C_per_m2": 0.71, "largest_longitudinal_d_pC_per_N": 7.2, "largest_shear_d_pC_per_N": 6.4, "size_of_hydrostatic_d_pC_per_N": 8.7, "largest_longitudinal_g_mV_m_per_N": 115, "largest_thickness_coupling_k2_percent": 8.8, "largest_shear_thickness_coupling_k2_percent": 1.4, "largest_clamped_film_e31f_C_per_m2": 0.25, "largest_harvesting_figure_GPa": 1.1, "e_C_per_m2": {"e11": -0.09, "e14": 0.03, "e15": -0.01, "e22": -0.03, "e31": 0.3, "e33": 0.71}, "d_pC_per_N": {"d11": -2.2, "d14": -0.1, "d15": -0.8, "d22": -0.5, "d31": 0.7, "d33": 7.2}, "elastic_constants_GPa": {"C11": 62.0, "C12": 20.9, "C13": 33.5, "C33": 92.1, "C44": 25.4, "C14": -6.8, "C15": -3.9}}, "structure": {"cell": {"a": 5.929, "c": 13.414}, "sites": [["Na", "3a", 0, 0, 0], ["H", "9b", 0.016, 0.5404, 0.8991], ["H", "9b", 0.1091, 0.4097, 0.463], ["Te", "3a", 0, 0, 0.3715], ["O", "9b", 0.0208, 0.7391, 0.2938], ["O", "9b", 0.0978, 0.3748, 0.1196], ["F", "3a", 0, 0, 0.8214]], "relaxed_in": "r²SCAN+rVV10", "starting_structure": "a calculated one from the Materials Project"}, "ground_state": {"method": "r²SCAN+rVV10", "program": "dft", "energy_above_hull_meV_per_atom": 0, "magnetic_order": "none"}, "notes_on_the_results": {"notes": ["The longitudinal e is largest in size along c, at +0.71 C/m². Of that, +0.16 comes from the electrons with the atoms held, and +0.55 from the atoms' shifts, to which the vibration at 3239 cm⁻¹ (94% H, by kinetic energy) gives +0.36.", "A plate's most nearly longitudinal thickness vibration has a coupling k² of up to 8.8%, with the plate's normal along c. Along it, the static permittivity with the cell held is 6.5, and the stiffness against stretching is 92 GPa. A shear thickness vibration's k² is up to 1.4%, with the normal along (x, y, z) = (0.00, 0.61, 0.80). Its motion is along (x, y, z) = (0.28, 0.79, −0.55), with an e of 0.14 C/m² in size and a stiffness at zero field of 24.4 GPa. The static permittivity along that normal is 6.4.", "In a film that its substrate holds in the plane, the transverse coefficient e₃₁,f, which is the charge on its faces for a stretch in the plane, is up to 0.25 C/m² in size, with the film's normal along (x, y, z) = (0.00, 0.87, 0.50). With that normal, e₃₁,f is +0.25 C/m² for a stretch along (x, y, z) = (−0.39, −0.46, 0.80), against +0.12 for one across that. Of the +0.25, +0.05 comes from the electrons with the atoms held, and +0.20 from the atoms' shifts. The harvesting figure e₃₁,f²/ε is up to 1.1 GPa, with the normal along (x, y, z) = (0.00, 0.87, 0.49), where the film's relative permittivity is 6.4.", "In size, the largest longitudinal d is 7.2 pC/N, along c. The largest voltage coefficient g of a plate with electrodes on its faces, which is d over the free crystal's permittivity, both along its normal, is 115 mV m/N, along c. The largest shear coefficient of any cut is 6.4 pC/N in size, with the field along (x, y, z) = (−0.27, 0.56, 0.79), and the shear in a plane that contains the field. The hydrostatic coefficient, which is the polarisation that an equal pressure on all sides gives, is 8.7 pC/N in size. For a field along the polar axis, in whichever sense gives the larger result, the least of the three principal strain coefficients is 0.7 pC/N. That is no further from zero than its error of 0.8 pC/N, so its sign isn't settled."]}, "run_times": {"this_property": ["r²SCAN+rVV10 finite-difference Γ-point phonons with their ground state (15 atoms, 4×4×4 k-mesh): 75 s on 16 vCPUs (AMD EPYC).", "r²SCAN DFPT permittivity and Born charges with their ground state (15 atoms, 4×4×4 k-mesh, further k-points of its own for the field's response): 8 s on 16 vCPUs (AMD EPYC).", "r²SCAN+rVV10 single point with Berry-phase polarisation (15 atoms, 5×5×5 k-mesh): 10 s on 4 vCPUs (AMD EPYC).", "r²SCAN+rVV10 single point with Berry-phase polarisation, 4 runs (15 atoms, 5×5×5 k-mesh): 7 to 9 s each on 16 vCPUs (AMD EPYC), summing to 31 s.", "Together these used 31 vCPU-minutes."]}}